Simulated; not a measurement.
{"formula": "Sc2Ir5ZnSi2", "space_group": "P4/mbm", "property": "plasma frequency and Fermi velocity", "method": {"name": "r²SCAN", "program": "The DFT code and BoltzTraP2 26.3.1", "known_error": "In our tests on 28 metals, its plasma frequencies missed the measured ones by 13% in the median and were mostly too high, most of all in the magnets Fe and FeSn, at 1.7 and 2.6 times the measured."}, "notes": ["BoltzTraP2 interpolated the bands from 1216 irreducible k-points. The sums over the Fermi surface are at 300 K, without spin–orbit coupling. The plasma frequency is Drude's, unscreened. All electrons are taken to have one mean free path λ, which isn't calculated. Correlations that make electrons heavier are left out."], "values": {"plasma_frequency_eV": 3.08, "rms_fermi_velocity_1e5_m_per_s": 4.64, "resistivity_times_mean_free_path_1e-16_ohm_m2": 26.4, "lowest_plasma_frequency_eV": 1.58, "highest_plasma_frequency_eV": 4.84, "resistivity_times_mean_free_path_along_best_axis_1e-16_ohm_m2": 11.5, "resistivity_times_mean_free_path_along_worst_axis_1e-16_ohm_m2": 74.9}, "structure": {"cell": {"a": 9.389, "c": 3.408}, "sites": [["Sc", "4g", 0.1725, 0.6725, 0], ["Ir", "2c", 0, 0.5, 0.5], ["Ir", "8j", 0.0695, 0.2067, 0.5], ["Zn", "2a", 0, 0, 0], ["Si", "4g", 0.3717, 0.8717, 0]], "relaxed_in": "r²SCAN", "starting_structure": "a calculated one from the Alexandria database"}, "ground_state": {"method": "r²SCAN", "program": "dft", "energy_above_hull_meV_per_atom": 6, "magnetic_order": "none"}, "notes_on_the_results": {"notes": ["The plasma frequency is 1.58 eV in the ab plane and 4.84 along c, with a root mean square of 3.08. On their own k-mesh, these sums have 0.25 states per eV and atom at the Fermi level.", "The resistivity times λ is 74.9 × 10⁻¹⁶ Ω m² in the ab plane and 11.5 along c, with a harmonic mean of 26.4."]}, "run_times": {"this_property": ["r²SCAN single point with band energies, 10 runs (20 atoms, 144 k-points): from 12 s (bands at 40 k-points) to 60 s (bands at 608 k-points) on 16 vCPUs (AMD EPYC), summing to 5.7 min.", "BoltzTraP2, band interpolation and Boltzmann transport, 5 runs (20 atoms): from 2 s (13 bands, 40 irreducible k-points) to 13 s (13 bands, 1,216 irreducible k-points) on 4 vCPUs (AMD EPYC), summing to 28 s.", "Together these used 93 vCPU-minutes."]}}